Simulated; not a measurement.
{"formula": "La2Ni2In", "space_group": "P4/mbm", "property": "Raman spectrum", "method": {"name": "harmonic modes at Γ, from force constants by perturbation theory in r²SCAN", "program": "The DFT code, with our own scripts for the modes and their symmetries", "known_error": "In our tests on 8 metals, half of 23 measured Raman lines were met within 2.1%, but three were 13 to 15% off."}, "notes": ["The lines' areas aren't calculated.", "The k-points can move a metal's low modes far: in our tests a denser mesh raised one by half in one metal, and made a large imaginary one real in another.", "The remaining notes are on the crystal's structure and ground state.", "A real form can lie above another if it is made at high pressure or temperature. DFT can also misrank two forms, as r²SCAN puts rutile above anatase, and hcp Co above bcc."], "caution": "Some of these results are doubtful; see the notes after them.", "structure": {"cell": {"a": 7.615, "c": 3.889}, "sites": [["La", "4g", 0.1779, 0.6779, 0], ["Ni", "4h", 0.3834, 0.8834, 0.5], ["In", "2b", 0, 0, 0.5]], "relaxed_in": "r²SCAN", "starting_structure": "a calculated one from the Materials Project"}, "values": {"lines_allowed_by_symmetry": 8, "strongest_line_cm-1": null, "strongest_line_percent_of_area": null, "strongest_line_efficiency_1e-9_per_cm_per_sr": null, "total_efficiency_1e-9_per_cm_per_sr": null, "lines": [{"frequency_cm-1": 59, "symmetry": "B1g", "kinetic_energy_and_motion": "Ni 99%"}, {"frequency_cm-1": 71, "symmetry": "A1g", "kinetic_energy_and_motion": "La 87%"}, {"frequency_cm-1": 78, "symmetry": "Eg", "kinetic_energy_and_motion": "La 90%"}, {"frequency_cm-1": 88, "symmetry": "B1g", "kinetic_energy_and_motion": "La 99%"}, {"frequency_cm-1": 107, "symmetry": "Eg", "kinetic_energy_and_motion": "Ni 90%"}, {"frequency_cm-1": 125, "symmetry": "B2g", "kinetic_energy_and_motion": "La 54%, Ni 46%"}, {"frequency_cm-1": 142, "symmetry": "B2g", "kinetic_energy_and_motion": "Ni 54%, La 46%"}, {"frequency_cm-1": 142, "symmetry": "A1g", "kinetic_energy_and_motion": "Ni 87%"}], "optical_modes_by_where_symmetry_allows_them": {"Raman": "2A1g + 2B1g + 2B2g + 2Eg", "infrared": "2A2u + 5Eu", "neither Raman nor infrared": "A1u + 2A2g + 2B1u"}}, "ground_state": {"method": "r²SCAN", "program": "dft", "energy_above_hull_meV_per_atom": 16, "magnetic_order": "none"}, "notes_on_the_results": {"notes": ["In r²SCAN the crystal has no gap, so any laser would be in resonance.", "A separate calculation of its harmonic spectrum, by frozen waves, found no imaginary mode at its own wavevectors.", "The remaining notes are on the crystal's structure and ground state.", "The crystal's relaxation began in space group Pbam with 10 atoms in the primitive cell, and ended within 0.03 Å of the higher symmetry of space group P4/mbm.", "The crystal lies 16 meV per atom above another structure of this formula, one built by analogy with a form of Sm₂Ni₂In, in space group Cmmm."]}, "run_times": {"this_property": ["r²SCAN DFPT Γ-point phonons with their ground state (10 atoms, 400 k-points): 34 min on 16 vCPUs (Intel Xeon)."]}}